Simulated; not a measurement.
{"formula": "Dy2Co3Ga9", "space_group": "Cmcm", "property": "orbital make-up of the electronic states", "method": {"name": "r²SCAN, with Löwdin's projections of the states", "program": "our DFT code", "known_error": "In our tests on 61 crystals, our DFT code and VASP agreed within 0.05 eV on a centre and 1 point on a share nine times in ten, but another choice of orbitals often changes a share by 10 to 60% of itself, and typically moves a centre by 0.1 eV, or by 0.3 for an early metal's d and 0.7 for a metal's p."}, "notes": ["Our DFT code projects the states on free atoms' orbitals, made orthogonal by Löwdin's method, and our own script averages over energy, so counts and shares are approximate.", "A shell's centre is the mean energy of the middle 80% of its filled states, over all its element's atoms, and its marks are the means around their 10% and 90% points. Its count includes its share of the bonds, so a formally empty shell has one too.", "Energies are from the Fermi level, and states are counted down to −12 eV, or −17 for Dy 5d, Ga 4s and Ga 4p. A shell may have gaps between its marks, so its centre is a mean and needn't be a level. Weight in a distant band can pull a mark far out, and the centre too.", "Densities of states are of both spins, and are converged to about 5%, except beside narrow peaks and in dips. Those at the Fermi level are averaged over about 0.1 eV, so beside a steep edge they take in its tail.", "The rest of the states lies in shells that aren't named, such as most elements' outer s, or in no orbital, as between the atoms. Most metals' empty p shells aren't projected on, so their neighbours' counts and shares take in part of that weight.", "The d shell of Dy is wide enough to take in part of the neighbours' states, so its weight in the filled states and at the Fermi level can be too high.", "The remaining notes are on the crystal's structure and ground state.", "Dy is calculated as trivalent, with its 4f electrons held in the core, so their moment and levels are left out. Its PAW file is pslibrary's, regenerated with an added f projector that was set by agreement with VASP."], "structure": {"cell": {"a": 12.584, "b": 7.291, "c": 9.353}, "sites": [["Dy", "8g", 0.1648, 0.1673, 0.25], ["Co", "4a", 0, 0, 0], ["Co", "8e", 0.329, 0, 0], ["Ga", "4c", 0, 0.8775, 0.25], ["Ga", "8f", 0, 0.3352, 0.0587], ["Ga", "8g", 0.1063, 0.5584, 0.25], ["Ga", "16h", 0.1661, 0.1677, 0.5703]], "relaxed_in": "r²SCAN", "starting_structure": "a calculated one from the Materials Project"}, "values": {"filled_shells": {"Dy 5d": {"electrons_per_atom": 2.4, "centre_eV": -2.8, "lower_mark_eV": -7.2, "upper_mark_eV": -0.5}, "Co 3d": {"electrons_per_atom": 8.0, "centre_eV": -1.45, "lower_mark_eV": -3.0, "upper_mark_eV": -0.6}, "Ga 4s": {"electrons_per_atom": 1.0, "centre_eV": -6.65, "lower_mark_eV": -10.3, "upper_mark_eV": -2.7}, "Ga 4p": {"electrons_per_atom": 2.1, "centre_eV": -3.72, "lower_mark_eV": -8.7, "upper_mark_eV": -0.8}}, "states_at_the_fermi_level_per_eV_per_atom": 0.35, "mean_states_per_eV_per_atom_in_ranges_from_the_fermi_level": {"−1.5 to 0 eV": 0.97, "−0.3 to 0 eV": 0.47, "0 to 0.3 eV": 0.27, "0 to 1.5 eV": 0.3}, "shares_at_the_fermi_level_percent": {"Co 3d": 45, "Ga 4p": 29, "Dy 5d": 19, "Ga 4s": 4, "the rest": 3}, "states_at_the_fermi_level_per_eV_per_atom_of_its_element": {"Dy 5d": 0.47, "Co 3d": 0.73, "Ga 4s": 0.022, "Ga 4p": 0.16}}, "ground_state": {"method": "r²SCAN", "program": "our DFT code", "energy_above_hull_meV_per_atom": 0, "magnetic_order_without_4f_moments": "none"}, "notes_on_the_results": {"notes": ["Within 1.5 eV of the Fermi level the density of states, per eV and atom and averaged over about 0.1 eV, is highest (1.82) at −1.15 eV. It stays above half of that from −1.73 to −0.73 eV, which reaches beyond those 1.5 eV. Within 1.5 eV of the Fermi level it is lowest (0.073) at +0.70 eV."]}, "run_times": {"this_property": ["Our DFT code, r²SCAN single point with density of states (28 atoms, 144 k-points, 847-point k-mesh for the density of states): 1.9 min on 16 vCPUs (AMD EPYC)."]}}